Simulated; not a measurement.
{"film": "amorphous In–Ga–Zn oxide (In:Ga:Zn = 2:2:1)", "defect": "one added H", "method": "Plane-wave PAW DFT in VASP 6.6.1, with the potentials In_d, Ga_d_GW, Zn, O and H, at 450 eV, in a periodic amorphous cell of about 72 metal atoms, made self-consistent at the one k-point (¼, ¼, ¼). Each run begins with a rough one in PBEsol, which in a charged cell gives a BRMIX warning, as it starts from neutral atoms. Every run is a single point at a structure that r²SCAN relaxed in our DFT code, in a cell that a learned potential had quenched. A defect's structure is a minimum from a search about one site. It needn't be the lowest there, nor its charge the stable one. The cell has one defect for about 100 O, and a uniform background cancels any charge. Its O are matched to the perfect film's by the least movement, which also names any vacant site, and a distance from the defect is from the nearest of that site and its H. r²SCAN and LAK are meta-GGAs, and HSE06 is a screened hybrid. A shift is a core electron's binding energy, as XPS sees it, less its element's mean in the perfect cell. An initial-state shift has no hole, and is that of the depth of r²SCAN's 1s level, for the metals too. A shift with the hole comes from the cost in total energy of taking an electron from one atom's O 1s, In 3d, Ga 2p or Zn 2p shell and out of the cell, while the valence electrons relax, without spin, and the atoms and the other core electrons are held. That cost less the 1s level's depth is set against its mean over eight O, or two atoms of that metal, drawn at random from the perfect cell, and the difference is added to the initial-state shift. A defect's cell is aligned with the perfect one on the levels of the half of the atoms that lie furthest from the defect. The atoms described are any hydroxyl's O, the nearest metal to any H on metal and, where electrons are trapped, the nearby metal or pair of metals whose spheres gain most s electrons in r²SCAN. Beside an H, those must also match the metals that hold the electrons in our DFT code. If that leaves no O or no metal, the most changed one is added, which is that within 4 Å whose 1s level the defect moves most, up or down. In, Ga and Zn count as bonded to O within 2.65, 2.35 and 2.5 Å, and to H within 2.45, 2.2 and 2.25, and H to O within 1.3.", "film's_making": "The film is modelled by 8 cubic, periodic and stoichiometric cells of 168 atoms, with no surface and no hydrogen of their own. A learned potential cooled each from a melt, at 10 K/ps from 1,900 to 700 K, at no pressure. r²SCAN relaxed the cells to zero pressure, though a cube keeps a shear stress of about 1 GPa, and aged them: it put a vacancy (neutral, and +2) or a proton at each O, or a hydride beside each metal atom, relaxed, undid that and relaxed again, and kept any form that was over 0.04 eV lower with no O–O or metal–metal bond. A wider search can still find lower ones. A sputtered or ALD film isn't made so, and its structure may differ.", "known_errors": "An initial-state shift can have the wrong sign beside a defect: in our first 450 or so defects, r²SCAN's hole added 0.4 to 1.0 eV at a hydroxyl, and took 0.3 to 1.0 eV from a metal with trapped electrons, 0.2 ± 0.1 from a hydride's metal and 0.1 ± 0.2 from an O beside a vacancy. Beside a charged defect that was alone, with no free carriers, the shifts would be roughly 0.2 eV higher for each positive charge and lower for each negative one, which can be 100% of them, and that isn't added. The few drawn atoms leave the zero of the shifts with a hole unsure by about 0.04 eV, or 8% of a shift of 0.5 eV. In five defects' cells, a cutoff of 600 eV or four k-points moved r²SCAN's shifts by at most 0.01 eV, or 2% of their mean size. Between gases, such shifts were within about 5% of those of PySCF with all electrons, though each metal had only two or three gases. No larger cell was tried, and no second code has repeated a film.", "lab_check": "Against hydroxyls' measured O 1s shifts in eight crystalline hydroxides and oxyhydroxides, r²SCAN's were 14% (0.16 eV) off on average, mostly too small, which passes our bar of 25%. LAK's and HSE06's were 12% off. In amorphous InGaZnO₄, ZnGa₂O₄ and ZnAl₂O₄, seven separations of O 1s from a metal's line, less the same in that metal's own oxide, were 92% (0.23 eV) off in r²SCAN, which misses that bar, though the sources themselves scatter by 0.1 to 0.3 eV. The shifts of metal–metal bonds in GaSe and InSe had the right sign and were 33% too small, but are too few for a test. No shift at a vacancy or a hydride was checked.", "series": "XPS shifts: added H atoms in amorphous In–Ga–Zn oxide (In:Ga:Zn = 2:2:1)", "cell": {"name": "cell 8, site 118", "atoms_with_no_defect": "In28 Ga28 Zn14 O98", "side_Å": 12.98, "film's_density_g/cm³": 5.88}, "charge": "−1", "hydrogen_is": "a hydroxyl", "atoms_within_4_Å_of_the_defect_or_described_below,_by_their_numbers_in_this_cell,_xyz_in_Å": "H 168: 0.00 0.00 0.00; O 90: 0.69 -0.16 0.67; O 87: 0.34 -0.19 -2.04; O 100: -0.40 2.23 0.25; Ga 36: 1.01 1.67 1.44; In 25: 2.20 0.01 -1.07; Zn 69: 0.29 -1.95 1.47; O 146: -0.98 -2.31 0.03; Zn 68: -0.04 -2.07 -1.75; In 2: -2.53 -0.91 1.46; O 118: 2.48 1.77 0.15; O 140: 1.94 -2.14 -1.41; In 9: -2.05 2.04 1.50; O 76: -0.47 1.54 2.93; In 10: -0.47 1.24 -3.21; O 160: 2.20 0.57 2.72; O 153: -3.54 0.87 0.39; O 98: 2.21 -2.63 1.46; O 142: -0.10 -1.65 3.36; O 78: -2.50 0.33 -2.80; O 93: 1.35 2.33 -2.76; O 126: -1.60 2.78 -2.29; O 115: 3.95 -0.51 0.30", "about_this_form": ["A wider search in r²SCAN has since found a lower form at this site and charge.", "Its H is bonded as at charge +1, and metals nearby trap the two further electrons. Except in Ga-rich films with no In, such forms nearly always lie over their site's form at +1 in HSE06, even with the Fermi level at the conduction edge.", "The film doesn't go back once this defect is undone, so its changes include a lasting rearrangement."], "atoms": [{"line": "O 1s of atom 90", "is": "a hydroxyl's O", "neighbours_(and_how_many_O_each_metal_has)": "Zn at 2.00 Å (4 O), Ga at 2.01 Å (6 O), In at 2.31 Å (6 O); H at 0.975 Å", "from_the_defect_Å": 0.98, "in_the_perfect_film": "Ga at 1.94 Å (6 O), Zn at 1.96 Å (4 O), In at 2.13 Å (6 O), In at 2.22 Å (6 O)", "moved_from_there_Å": 0.06, "initial-state_shift_in_r²SCAN_eV": 0.6, "of_which_the_change_from_the_perfect_film_eV": 0.87, "shift_with_the_hole_eV": {"r²SCAN": 1.22, "LAK": 1.32, "HSE06": 1.18}}, {"line": "In 3d of atom 2", "is": "a metal with a share of the trapped electrons", "neighbours": "O at 2.30, 2.31, 2.53 and 2.61 Å; nearest metal In at 2.99 Å", "from_the_defect_Å": 3.05, "in_the_perfect_film": "O at 2.07, 2.11, 2.13, 2.19, 2.37 and 2.49 Å; nearest metal Zn at 2.98 Å", "moved_from_there_Å": 2.58, "s_electrons_gained_in_r²SCAN": 0.35, "initial-state_shift_in_r²SCAN_eV": 0.67, "of_which_the_change_from_the_perfect_film_eV": 0.48, "shift_with_the_hole_eV": {"r²SCAN": 0.01, "LAK": 0.05, "HSE06": -0.03}}], "other_atoms_within_4_Å": {"columns": "the atom (and its neighbours), its distance from the defect in Å, its initial-state shift in r²SCAN, and the change in that from the perfect film, in eV", "rows": ["O 87 (In2Zn, was In3Zn) 2.08 -0.93 -0.78", "O 100 (In2Ga, was In3Ga) 2.28 -0.69 -0.31", "Ga 36 (6 O) 2.42 -0.30 0.02", "In 25 (6 O) 2.45 -0.26 -0.03", "Zn 69 (4 O) 2.46 0.56 0.15", "O 146 (In2Zn2) 2.51 0.07 -0.22", "Zn 68 (4 O, was 5 O) 2.71 -0.18 -0.23", "O 118 (In3Ga) 3.06 0.19 0.00", "O 140 (In2GaZn) 3.22 -0.18 -0.05", "In 9 (5 O) 3.26 0.13 -0.03", "O 76 (InGa2Zn) 3.34 0.32 -0.22", "In 10 (5 O) 3.47 -0.45 -0.41", "O 160 (InGa2) 3.54 0.13 0.02", "O 153 (In3Ga, was In3) 3.67 0.06 0.02", "O 98 (InGaZn2) 3.74 0.98 0.08", "O 142 (InGaZn) 3.74 0.24 -0.04", "O 78 (In2Ga, was In3Ga) 3.77 -0.15 -0.43", "O 93 (In3Zn) 3.86 -0.74 -0.05", "O 126 (In3Zn) 3.95 -0.21 -0.07", "O 115 (In3Ga) 4.00 0.52 0.00"]}, "initial-state_shifts_in_r²SCAN_of_the_cell's_97_O_other_than_a_hydroxyl's": {"mean_change_from_the_perfect_film_of_the_14_within_4_Å_eV": -0.15, "greatest_eV": {"here": 0.98, "at_the_same_sites_in_the_perfect_film": 0.91}, "number_over_+0.8_eV": {"here": 2, "at_the_same_sites_in_the_perfect_film": 1}}, "rough_addition_to_the_shifts_beside_the_defect_if_it_were_alone,_with_no_background_or_free_carriers,_as_a_point_charge_in_the_film's_calculated_static_permittivity_eV": -0.21, "mean_seconds_for_one_hole_on_16_vCPUs,_with_the_last_two_starting_from_r²SCAN's_orbitals": {"the start in PBEsol": 316, "r²SCAN": 524, "LAK": 582, "HSE06": 3176}, "run_times": ["r²SCAN ground state, with core levels and field gradients, in VASP, 2 runs (168 to 169 atoms): 729 to 842 s each on 16 vCPUs (AMD EPYC).", "single points with a core hole in r²SCAN, then LAK, then HSE06, in VASP, 2 runs (169 atoms): 3,976 to 5,226 s each on 16 vCPUs (AMD EPYC).", "LAK ground state, with core levels and field gradients, in VASP (169 atoms): 1,073 s on 16 vCPUs (AMD EPYC).", "HSE06 ground state, with core levels and field gradients, in VASP (169 atoms): 3,818 s on 16 vCPUs (AMD EPYC)."]}